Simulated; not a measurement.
{"fragment": "CHNH", "formula": "CH2N", "face": "Ru(10-11)", "about": "Part of a network of reactions for the thermal atomic layer deposition of Ru on itself. The slab was cut from the crystal at rev-vdW-DF2's lattice (a = 2.711, c = 4.276 Å), and is 6.5 Å thick, with its lowest 50% of atoms held. In rev-vdW-DF2 its surface energy is 10% above that of the lowest face that was tried, (0001). In rev-vdW-DF2's tests of this slab with Cl, CO and an adatom, a finer k-mesh than the energies' moved an energy of adsorption by up to 0.02 eV (1.0%), a wider cell (where the site was the same) by 0.008 eV (0.4%), and more held layers by 0.09 eV (4.8%), where the percentages are of those energies' mean size.", "method": "Plane-wave PAW DFT. rev-vdW-DF2 made the structures and vibrations, from starts that learned potentials proposed, and r²SCAN+rVV10, optB88-vdW and RPBE are single points on those structures. optB88-vdW is close kin to rev-vdW-DF2, so their agreement shows little, and RPBE has no dispersion, so it binds large fragments too weakly. A star marks what is adsorbed. Each fragment is alone in its cell on a clean face, where a film that grows is crowded and rough. Energies are electronic, with no zero-point energy unless they say so. The slab is Ru56, with its lowest 28 atoms held, in a cell of 0.93 nm² by 22.5 Å, with a dipole correction. Its k-mesh is 2×2 shifted for structures and 3×3 for energies, which are extrapolated from a Gaussian smearing of 0.2 eV. Each energy had a search for lower electronic states. rev-vdW-DF2's also tested for a magnet, and the other methods have spin only where it found one. Free molecules and solids were relaxed in rev-vdW-DF2 too, in cells and meshes of their own, and each method has one cutoff for them and the slab. Atoms count as bonded within 1.22 times the sum of their covalent radii plus 0.1 Å, and hollows of different stacking aren't told apart. Wavenumbers are with the slab held still, so by the reduced mass the stretch of a bond to one of its atoms is too low, by up to about half where that atom is much the lighter.", "search": "The learned potential PET-MAD relaxed 40 starts, which were made by docking it at random sites. It then tried 16 changes to the lowest. Another learned potential relaxed 96 more starts. DFT relaxed 3 of the proposed structures.", "known_errors": ["Against 9 binding energies of H, O and small molecules on Ru, Rh and Ir, derived from measurements, the mean absolute error was 0.33 eV (29% of the mean size) in rev-vdW-DF2, 0.49 (43%) in r²SCAN+rVV10, 0.33 (29%) in optB88-vdW and 0.29 (25%) in RPBE. In rev-vdW-DF2, all of them were too strong. RPBE's error is mostly that of NH₃ and two alkanes, which it binds too weakly or not at all. In rev-vdW-DF2, 7 differences between them of over 0.2 eV (0.61 on average) were 25% off, and 100% had the right sign. So rev-vdW-DF2 missed our pass mark (0.2 eV and 25%, with differences under 50% off and 85% right in sign). Trends between faces are barely tested. No measured case had a halogen, a precursor or a large ligand, or was on Mo or a compound.", "A random 75 early fragments were searched again, about three times as hard and from another seed. In rev-vdW-DF2 that found a state over 0.1 eV lower (3% of a mean formation energy) in 6 of them, by at most 0.8 eV. The larger ones among them had had about 50 to 65 starts on PET-MAD, where later ones have 112."], "formation_energy_eV": {"reaction": "CH4(g) + NH3(g) → CHNH* + 2.5 H2(g)", "rev-vdW-DF2": 0.11, "r²SCAN+rVV10": 0.22, "optB88-vdW": 0.15, "RPBE": 1.03, "range": "0.92 eV, 244% of their mean size (0.11 eV without RPBE)", "signs": "agree"}, "in_rev-vdW-DF2": {"bonded": "C to 2 Ru; N to 2 Ru", "bonds_to_the_slab_Å": {"C1–Ru(s)": [2.09, 2.1], "N3–Ru(s)": [2.08, 2.08]}, "own_bonds_Å": {"C1–H2": 1.1, "C1–N3": 1.4, "N3–H4": 1.03}, "bader_charge_e": -0.56, "bader_charges_e": {"C1": 0.06, "H2": 0.05, "N3": -1.06, "H4": 0.39}, "work_function_eV": {"clean": 5.2, "with_it": 4.65}, "d_band_centre_of_the_bonded_atoms_when_clean_eV": -1.38, "largest_move_of_a_slab_atom_Å": 0.1, "wavenumbers_cm-1": "242 319 366 449 524 624 728 1036 1083 1230 2932 3362", "poses_and_their_eV_above_it_on_the_structures_mesh": [["C to 2 Ru; N to 2 Ru", 0.0], ["C to 2 Ru; N to 2 Ru", 0.06], ["C to 2 Ru; N to 2 Ru", 0.11]], "structure_Å": "C1 0.00 0.00 1.36; H2 0.09 -0.50 2.34; N3 0.01 1.40 1.39; H4 0.11 1.86 2.31; Ru(s) 1.18 -0.74 -0.21; Ru(s) -1.46 -0.79 0.09; Ru(s) 1.18 1.96 -0.23; Ru(s) -1.51 1.98 0.09"}, "run_times": ["a search for a fragment's poses with the learned potential PET-MAD (60 atoms): 189 s on 16 vCPUs (Intel Xeon).", "relaxations with a learned potential, and not DFT (60 atoms): 10 s on one shared H100.", "rev-vdW-DF2 relaxation of a slab, 4 runs (56 to 60 atoms): 27 to 42 s each on 16 vCPUs (AMD EPYC).", "rev-vdW-DF2 single point on a slab, with a search for lower electronic states, 3 runs (56 to 60 atoms): 19 to 225 s each on 16 vCPUs (AMD EPYC).", "r²SCAN+rVV10 single point on a slab, with a search for lower electronic states, 2 runs (56 to 60 atoms): 134 to 165 s each on 16 vCPUs (AMD EPYC).", "optB88-vdW single point on a slab, with a search for lower electronic states, 2 runs (56 to 60 atoms): 45 to 50 s each on 16 vCPUs (AMD EPYC).", "RPBE single point on a slab, with a search for lower electronic states, 2 runs (56 to 60 atoms): 31 to 65 s each on 16 vCPUs (AMD EPYC, Intel Xeon).", "rev-vdW-DF2 force constants of an adsorbate by finite differences in the DFT code (60 atoms): 370 s on 16 vCPUs (AMD EPYC)."]}